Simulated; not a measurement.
{"material": "Gd₅Si₃ on 4H-SiC(000-1)", "family": "contacts to silicon carbide", "design": {"semiconductor": "4H-SiC", "face": "(000-1)", "contact": "Gd5Si3"}, "name": "Gd₅Si₃ on 4H-SiC(000-1)", "semiconductor": "4H-SiC", "semiconductor_face": "(000-1)", "contact": "Gd5Si3", "contact_structure": "relaxed from COD 1533596", "contact_space_group": "P6_3/mcm", "spin": "none, so any magnetic order is left out", "terminating_element": null, "segregated_element": null, "method": "Periodic cells of alternating semiconductor and contact, each with two interfaces and its own orientation of the contact, which takes the strain. The learned potential PET-MAD chose each cell's endings and arrangement. Our DFT code then relaxed all but the semiconductor's middle in r²SCAN (PAW, 480 eV). A barrier joins r²SCAN's Fermi level to the bulk's HSE06 band edges through the electrostatic potential in that middle, with spin–orbit coupling in the valence edge. It is the named face's, and the interface energy is the mean of that face's and the opposite one's. The interface energy is against the bulk semiconductor and the strained contact, whose strain energy is the learned potential's, at the chemical potentials given, and against the pure element for any added atoms. A relaxation has settled once its forces are under 0.12 eV/Å and the next step promises under 0.03 eV, or once they are under 0.35 eV/Å and two steps have gained under 0.03 eV.", "check_against_measurements": {"summary": "This method failed its comparison with measurements on such contacts. Against 8 published barriers of cleanly laid or reacted contacts on bare 6H-SiC, it was 0.39 eV off (root mean square), and 0.18 eV too high on average. Seven more, on oxygen-covered 3C-SiC, were 0.71 eV too low. Over all 15, the difference between two contacts was 0.51 eV off, which is worse than the 0.41 eV of predicting none, and had the right sign in only 12 of 23 pairs that differ by 0.2 eV or more. Most compounds, and interface energies, are unchecked. The calculated gaps are 0.11 to 0.14 eV under the measured ones in Hara's thesis (Kyoto University). So these values are this method's, and aren't known to be a real contact's.", "properties": {}}, "known_limit": "Where our DFT code holds a lanthanide's 4f shell in the core, it uses pslibrary's PAW files with an added f projector. That projector was set by agreement with VASP, so a repeat in VASP isn't wholly independent.", "notes": ["with one cell, the barrier is that of the arrangement found, and another search could give a different one", "on this polar face the barrier is rough, as the potential's slope in the semiconductor's middle is followed in a straight line to the face", "the 4f electrons of Gd are held in the core, as for a trivalent atom", "every interface is clean and at 0 K; the search lets the outer 3 to 4 Å of each crystal mix, which for a reactive metal can take up most or all of the contact, as that may be only 11 Å thick", "the search is short and can miss the lowest arrangement, and the barriers have no image lowering or band bending", "the k-mesh is shifted to leave out the zone's centre, so states at a band's very edge aren't sampled; a negative barrier means that the Fermi level lies in the band, and its size is rough", "VASP supplied the band edges' small steps from the k-mesh to the true extrema, and the spin–orbit shift", "the learned potential was given Y in place of Gd", "the search could add or remove outer atoms, so the element that meets the contact needn't be the one that usually ends this face"], "electron_barrier_eV": 2.4, "hole_barrier_eV": 0.74, "hse06_band_gap_eV": 3.14, "interface_energy_J_per_m2": 1.48, "values_are": "means over the cells", "cells_without_a_result": 0, "barrier_standard_error_eV": 0.27, "barrier_standard_error_is": "from the 0.27 eV by which such a contact's cells usually scatter", "chemical_potentials_against_the_elements_eV": {"Si": -0.36, "C": -0.36, "Gd": -1.0}, "cells": [{"contact_face": "(0001)", "contact_strains_percent": [-4.6, -4.6], "area_angstrom2": 57.4, "formula": "C63Gd25Si79", "electron_barrier_eV": 2.4, "hole_barrier_eV": 0.74, "interface_energy_J_per_m2": 1.48, "rough_electron_barrier_at_the_opposite_face_eV": 1.13, "k_mesh": [4, 4, 1], "largest_force_eV_per_angstrom": 0.098, "relaxation_settled": true, "thickest_mixed_layer_angstrom": 0.1, "contact_atoms": 40, "contact_atoms_over_3.6_angstrom_from_the_semiconductors": 28, "structure_from_the_learned_potential": {"lattice_angstrom": [[6.152, 5.327, 0.0], [-7.689, 2.664, 0.0], [-0.935, -0.728, 39.967]], "species": ["Gd", "Gd", "Gd", "Gd", "Gd", "Si", "Si", "Si", "Si", "Si", "Si", "Si", "Si", "Si", "Si", "C", "C", "C", "C", "C", "C", "C", "Si", "Si", "Si", "Si", "Si", "Si", "Si", "C", "C", "C", "C", "C", "C", "C", "Si", "Si", "Si", "Si", "Si", "Si", "Si", "C", "C", "C", "C", "C", "C", "C", "Si", "Si", "Si", "Si", "Si", "Si", "Si", "C", "C", "C", "C", "C", "C", "C", "Si", "Si", "Si", "Si", "Si", "Si", "Si", "C", "C", "C", "C", "C", "C", "C", "Si", "Si", "Si", "Si", "Si", "Si", "Si", "C", "C", "C", "C", "C", "C", "C", "Si", "Si", "Si", "Si", "Si", "Si", "Si", "C", "C", "C", "C", "C", "C", "C", "Si", "Si", "Si", "Si", "Si", "Si", "Si", "C", "C", "C", "C", "C", "C", "C", "Si", "Si", "Si", "Si", "Si", "Si", "Si", "C", "C", "C", "C", "C", "C", "C", "Gd", "Si", "Gd", "Gd", "Gd", "Si", "Si", "Si", "Gd", "Gd", "Gd", "Gd", "Si", "Gd", "Si", "Gd", "Si", "Gd", "Gd", "Gd", "Si", "Si", "Gd", "Gd", "Si", "Gd", "Gd", "Gd", "Si", "Gd", "Si", "Gd", "Si"], "cartesian_positions_angstrom": [[1.515, 6.077, -14.201], [0.032, 1.77, -13.991], [-2.738, 3.363, -12.783], [-1.569, 6.516, -12.765], [2.797, 3.287, -12.709], [-5.467, 3.069, -12.745], [3.964, 5.796, -12.727], [0.018, 4.242, -12.606], [-3.072, 5.321, -10.461], [-4.684, 2.692, -10.44], [3.135, 5.378, -10.434], [0.024, 5.264, -10.394], [0.014, 0.068, -10.367], [1.465, 2.656, -10.331], [-1.483, 2.634, -10.334], [-1.518, 6.226, -9.859], [3.064, 3.568, -9.852], [-3.079, 3.533, -9.851], [1.547, 6.222, -9.835], [-6.158, 3.567, -9.681], [-1.52, 0.89, -9.681], [-0.011, 3.55, -9.643], [1.543, 6.22, -7.904], [3.069, 3.556, -7.909], [-1.535, 6.224, -7.909], [-3.074, 3.548, -7.907], [-6.154, 3.555, -7.825], [-1.534, 0.89, -7.823], [-0.002, 3.553, -7.8], [-4.603, 4.448, -7.273], [4.613, 4.428, -7.272], [-1.554, 4.452, -7.265], [0.001, 7.092, -7.265], [-3.085, 1.785, -7.26], [1.551, 4.452, -7.258], [-0.0, 1.775, -7.207], [0.001, 1.776, -5.327], [1.548, 4.446, -5.353], [-4.608, 4.444, -5.36], [4.612, 4.434, -5.359], [-3.082, 1.782, -5.354], [-1.546, 4.448, -5.356], [-0.0, 7.096, -5.356], [-6.145, 3.548, -4.726], [3.078, 3.551, -4.725], [-3.076, 3.555, -4.725], [-1.54, 6.218, -4.725], [-1.544, 0.886, -4.726], [0.0, 3.561, -4.726], [1.538, 6.217, -4.724], [-6.152, 3.552, -2.832], [3.076, 3.552, -2.832], [-3.076, 3.552, -2.832], [-1.538, 6.215, -2.832], [-1.538, 0.888, -2.832], [0.0, 3.552, -2.832], [1.538, 6.215, -2.832], [-4.614, 2.664, -2.209], [-3.076, 5.327, -2.209], [-1.538, 2.664, -2.209], [0.0, 5.327, -2.209], [0.0, 0.0, -2.209], [1.538, 2.664, -2.209], [3.076, 5.327, -2.209], [-4.614, 2.664, -0.315], [-3.076, 5.327, -0.315], [-1.538, 2.664, -0.315], [0.0, 5.327, -0.315], [0.0, 0.0, -0.315], [1.538, 2.664, -0.315], [3.076, 5.327, -0.315], [-6.152, 3.552, 0.315], [3.076, 3.552, 0.315], [-3.076, 3.552, 0.315], [-1.538, 6.215, 0.315], [-1.538, 0.888, 0.315], [0.0, 3.552, 0.315], [1.538, 6.215, 0.315], [-6.152, 3.552, 2.203], [3.076, 3.552, 2.203], [-3.076, 3.552, 2.203], [-1.538, 6.215, 2.203], [-1.538, 0.888, 2.203], [0.0, 3.552, 2.203], [1.538, 6.215, 2.203], [0.0, 1.776, 2.826], [1.538, 4.44, 2.826], [-4.614, 4.44, 2.826], [4.614, 4.44, 2.826], [-3.076, 1.776, 2.826], [-1.538, 4.44, 2.826], [0.0, 7.103, 2.826], [-0.004, 1.772, 4.726], [1.539, 4.439, 4.725], [-4.614, 4.44, 4.728], [4.613, 4.442, 4.725], [-3.074, 1.776, 4.728], [-1.54, 4.439, 4.722], [0.002, 7.1, 4.726], [-6.155, 3.548, 5.348], [3.079, 3.554, 5.356], [-3.075, 3.554, 5.355], [-1.54, 6.214, 5.349], [-1.541, 0.886, 5.364], [-0.003, 3.551, 5.345], [1.542, 6.211, 5.356], [-1.548, 6.213, 7.24], [-0.005, 3.547, 7.236], [-6.156, 3.542, 7.241], [1.55, 6.21, 7.254], [3.084, 3.557, 7.255], [-3.076, 3.552, 7.254], [-1.544, 0.884, 7.271], [1.54, 2.665, 7.822], [-4.616, 2.659, 7.843], [-0.001, 5.329, 7.842], [-1.542, 7.977, 7.862], [-1.537, 2.665, 7.862], [-3.074, 5.327, 7.885], [3.074, 5.32, 7.912], [1.53, 2.658, 9.705], [-0.026, 5.345, 9.722], [-4.656, 2.674, 9.751], [-1.541, 7.935, 9.779], [-1.553, 2.689, 9.784], [-3.053, 5.287, 9.816], [3.099, 5.375, 9.861], [-6.167, 3.568, 10.337], [0.021, 3.548, 10.374], [3.069, 3.544, 10.409], [-3.107, 3.529, 10.394], [-1.512, 0.914, 10.419], [1.535, 6.252, 10.433], [-1.527, 6.177, 10.475], [0.048, 1.594, 12.1], [2.859, 2.978, 12.228], [0.789, 4.874, 12.282], [-3.621, 2.537, 12.515], [-2.162, 6.029, 12.944], [3.173, 4.983, 13.869], [-1.005, 3.517, 14.186], [-6.316, 2.454, 14.088], [2.067, 2.456, 14.76], [-0.993, 0.72, 15.618], [0.779, 5.697, 15.69], [-2.237, 3.924, 16.835], [0.553, 2.965, 17.279], [3.268, 3.838, 17.826], [-3.414, 1.384, 17.669], [-5.563, 3.241, 17.767], [-1.61, 6.652, 17.651], [-0.906, 1.211, 19.129], [0.45, 5.244, 19.132], [-2.511, 5.835, 20.775], [3.062, 5.064, 20.726], [-6.458, 2.422, 20.734], [-3.619, 2.614, 20.739], [1.841, 2.514, 21.073], [-0.923, 3.477, 21.131], [-0.983, 0.857, 22.517], [0.672, 5.574, 22.482], [-2.134, 3.901, 24.01], [0.608, 2.912, 24.009], [3.296, 3.796, 24.201], [-3.354, 1.355, 24.242], [-5.487, 3.246, 24.195], [-1.564, 6.681, 24.226]]}, "structure_relaxed_in_r2scan": {"lattice_angstrom": [[6.152, 5.327, 0.0], [-7.689, 2.664, 0.0], [-0.839, -0.76, 40.298]], "species": ["Gd", "Gd", "Gd", "Gd", "Gd", "Si", "Si", "Si", "Si", "Si", "Si", "Si", "Si", "Si", "Si", "C", "C", "C", "C", "C", "C", "C", "Si", "Si", "Si", "Si", "Si", "Si", "Si", "C", "C", "C", "C", "C", "C", "C", "Si", "Si", "Si", "Si", "Si", "Si", "Si", "C", "C", "C", "C", "C", "C", "C", "Si", "Si", "Si", "Si", "Si", "Si", "Si", "C", "C", "C", "C", "C", "C", "C", "Si", "Si", "Si", "Si", "Si", "Si", "Si", "C", "C", "C", "C", "C", "C", "C", "Si", "Si", "Si", "Si", "Si", "Si", "Si", "C", "C", "C", "C", "C", "C", "C", "Si", "Si", "Si", "Si", "Si", "Si", "Si", "C", "C", "C", "C", "C", "C", "C", "Si", "Si", "Si", "Si", "Si", "Si", "Si", "C", "C", "C", "C", "C", "C", "C", "Si", "Si", "Si", "Si", "Si", "Si", "Si", "C", "C", "C", "C", "C", "C", "C", "Gd", "Si", "Gd", "Gd", "Gd", "Si", "Si", "Si", "Gd", "Gd", "Gd", "Gd", "Si", "Gd", "Si", "Gd", "Si", "Gd", "Gd", "Gd", "Si", "Si", "Gd", "Gd", "Si", "Gd", "Gd", "Gd", "Si", "Gd", "Si", "Gd", "Si"], "cartesian_positions_angstrom": [[1.411, 5.942, -14.353], [-0.009, 1.874, -14.113], [-2.779, 3.362, -12.84], [-1.617, 6.56, -12.86], [2.79, 3.294, -12.666], [-5.511, 3.004, -12.804], [3.888, 5.852, -12.76], [0.013, 4.229, -12.49], [-3.056, 5.325, -10.462], [-4.692, 2.69, -10.451], [3.144, 5.396, -10.444], [0.025, 5.261, -10.357], [0.024, 0.043, -10.395], [1.466, 2.641, -10.33], [-1.468, 2.643, -10.373], [-1.516, 6.214, -9.812], [3.07, 3.573, -9.852], [-3.075, 3.531, -9.859], [1.55, 6.226, -9.83], [-6.16, 3.559, -9.692], [-1.5, 0.897, -9.711], [-0.007, 3.534, -9.632], [1.547, 6.22, -7.9], [3.075, 3.557, -7.913], [-1.533, 6.218, -7.891], [-3.069, 3.545, -7.909], [-6.153, 3.551, -7.835], [-1.523, 0.892, -7.845], [0.002, 3.543, -7.794], [-4.6, 4.445, -7.276], [4.616, 4.433, -7.269], [-1.549, 4.444, -7.253], [0.007, 7.092, -7.256], [-3.075, 1.781, -7.263], [1.554, 4.449, -7.254], [0.005, 1.768, -7.203], [0.002, 1.772, -5.329], [1.549, 4.446, -5.353], [-4.604, 4.443, -5.362], [4.615, 4.435, -5.359], [-3.078, 1.78, -5.356], [-1.544, 4.444, -5.351], [0.004, 7.097, -5.354], [-6.142, 3.55, -4.727], [3.079, 3.551, -4.728], [-3.075, 3.552, -4.727], [-1.537, 6.217, -4.727], [-1.542, 0.884, -4.726], [0.003, 3.557, -4.728], [1.541, 6.217, -4.725], [-6.152, 3.552, -2.832], [3.076, 3.552, -2.832], [-3.076, 3.552, -2.832], [-1.538, 6.215, -2.832], [-1.538, 0.888, -2.832], [0.0, 3.552, -2.832], [1.538, 6.215, -2.832], [-4.614, 2.664, -2.209], [-3.076, 5.327, -2.209], [-1.538, 2.664, -2.209], [0.0, 5.327, -2.209], [0.0, 0.0, -2.209], [1.538, 2.664, -2.209], [3.076, 5.327, -2.209], [-4.614, 2.664, -0.315], [-3.076, 5.327, -0.315], [-1.538, 2.664, -0.315], [0.0, 5.327, -0.315], [0.0, 0.0, -0.315], [1.538, 2.664, -0.315], [3.076, 5.327, -0.315], [-6.152, 3.552, 0.315], [3.076, 3.552, 0.315], [-3.076, 3.552, 0.315], [-1.538, 6.215, 0.315], [-1.538, 0.888, 0.315], [0.0, 3.552, 0.315], [1.538, 6.215, 0.315], [-6.152, 3.552, 2.203], [3.076, 3.552, 2.203], [-3.076, 3.552, 2.203], [-1.538, 6.215, 2.203], [-1.538, 0.888, 2.203], [0.0, 3.552, 2.203], [1.538, 6.215, 2.203], [0.0, 1.776, 2.826], [1.538, 4.44, 2.826], [-4.614, 4.44, 2.826], [4.614, 4.44, 2.826], [-3.076, 1.776, 2.826], [-1.538, 4.44, 2.826], [0.0, 7.103, 2.826], [-0.004, 1.777, 4.724], [1.539, 4.442, 4.723], [-4.614, 4.444, 4.724], [4.613, 4.445, 4.723], [-3.075, 1.779, 4.726], [-1.54, 4.442, 4.72], [0.001, 7.104, 4.723], [-6.154, 3.552, 5.341], [3.078, 3.559, 5.347], [-3.076, 3.557, 5.346], [-1.539, 6.218, 5.343], [-1.541, 0.89, 5.356], [-0.002, 3.556, 5.339], [1.541, 6.217, 5.349], [-1.548, 6.223, 7.232], [-0.005, 3.555, 7.228], [-6.155, 3.553, 7.231], [1.549, 6.218, 7.244], [3.081, 3.566, 7.243], [-3.074, 3.562, 7.242], [-1.547, 0.891, 7.261], [1.54, 2.672, 7.817], [-4.614, 2.669, 7.833], [0.0, 5.337, 7.835], [-1.541, 7.99, 7.852], [-1.536, 2.674, 7.849], [-3.077, 5.34, 7.866], [3.07, 5.327, 7.899], [1.522, 2.664, 9.696], [-0.035, 5.36, 9.709], [-4.654, 2.694, 9.724], [-1.546, 7.948, 9.759], [-1.56, 2.696, 9.763], [-3.057, 5.311, 9.783], [3.081, 5.374, 9.841], [-6.165, 3.572, 10.334], [0.013, 3.554, 10.366], [3.06, 3.542, 10.407], [-3.096, 3.562, 10.372], [-1.538, 0.92, 10.403], [1.531, 6.271, 10.427], [-1.532, 6.198, 10.44], [0.006, 1.564, 12.108], [2.801, 2.891, 12.188], [0.771, 4.884, 12.28], [-3.651, 2.487, 12.447], [-2.187, 5.95, 12.86], [3.219, 4.941, 13.823], [-0.977, 3.48, 14.279], [-6.31, 2.416, 14.093], [2.092, 2.444, 14.78], [-1.004, 0.666, 15.649], [0.805, 5.706, 15.734], [-2.269, 3.926, 16.852], [0.511, 2.966, 17.262], [3.249, 3.835, 17.928], [-3.407, 1.356, 17.754], [-5.577, 3.221, 17.834], [-1.609, 6.654, 17.739], [-0.855, 1.28, 19.216], [0.442, 5.153, 19.23], [-2.471, 5.802, 20.802], [3.077, 5.055, 20.781], [-6.446, 2.396, 20.772], [-3.572, 2.593, 20.778], [1.891, 2.486, 21.293], [-0.851, 3.437, 21.358], [-1.006, 0.752, 22.65], [0.708, 5.671, 22.626], [-2.2, 3.904, 24.052], [0.545, 2.928, 24.013], [3.286, 3.817, 24.44], [-3.345, 1.351, 24.5], [-5.51, 3.23, 24.485], [-1.557, 6.671, 24.474]]}}], "notes_on_the_results": {"notes": ["the chemical potentials given are in the middle of the range that the two crystals allow; the search could add or remove atoms at those, as if from a reservoir, and the interface energy includes what that gained; had the two crystals been their only source, with pure elements left over, the same cells would give about 1.5 J/m², or less if those elements reacted in turn"]}, "run_times": ["structure search with the learned potential PET-MAD (167 atoms): 829 s on 16 vCPUs (AMD EPYC).", "r²SCAN relaxation in our DFT code (167 atoms): 214 s on 16 vCPUs (AMD EPYC).", "r²SCAN single point in our DFT code (167 atoms): 745 s on 16 vCPUs (Intel Xeon)."]}